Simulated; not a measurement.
{"formula": "Ga3O3N", "space_group": "Pm", "property": "electric field gradients and quadrupole couplings", "method": {"name": "r²SCAN", "program": "dft", "known_error": "In our tests on 74 crystals, 83 quadrupole couplings of various elements lay typically 10% from the measured ones, and within 25% four times in five, though small ones can be far off."}, "notes": ["The gradients are for atoms at rest. Vzz is the tensor's principal value of largest size. A coupling is the size of eQVzz/h, for the isotope's tabulated quadrupole moment Q (Stone, IAEA, INDC(NDS)-0833, 2021). A site's number counts its element's sites in the structure's order.", "The remaining notes are on the crystal's structure and ground state.", "The gap in r²SCAN is typically 20 to 30% too narrow, by our tests."], "caution": "Some of these results are doubtful; see the notes after them.", "structure": {"cell": {"a": 7.999, "b": 6.338, "c": 8.13, "beta": 119.33}, "sites": [["Ga", "1a", 0, 0, 0], ["Ga", "1a", 0.0629, 0, 0.6325], ["Ga", "1a", 0.4261, 0, 0.0648], ["Ga", "1b", 0.0732, 0.5, 0.6398], ["Ga", "1b", 0.4203, 0.5, 0.0544], ["Ga", "1b", 0.9909, 0.5, 0.0036], ["Ga", "2c", 0.2252, 0.2501, 0.3865], ["Ga", "2c", 0.5853, 0.2568, 0.8177], ["Ga", "2c", 0.6639, 0.2433, 0.4653], ["O", "1a", 0.1669, 0, 0.896], ["O", "1a", 0.534, 0, 0.9033], ["O", "1b", 0.1533, 0.5, 0.8954], ["O", "1b", 0.801, 0.5, 0.5191], ["O", "2c", 0.1553, 0.2507, 0.5847], ["O", "2c", 0.4895, 0.2518, 0.1996], ["O", "2c", 0.4946, 0.251, 0.5593], ["O", "2c", 0.8521, 0.2469, 0.9017], ["N", "1a", 0.1509, 0, 0.2569], ["N", "1a", 0.8016, 0, 0.5119], ["N", "1b", 0.1422, 0.5, 0.2592], ["N", "1b", 0.5313, 0.5, 0.9039]], "relaxed_in": "r²SCAN", "starting_structure": "a calculated one from the Alexandria database"}, "values": {"sites": {"Ga1": {"Vzz_1e21_V_per_m2": -9.17, "asymmetry": 0.11, "Vzz_axis": "towards a neighbouring N", "isotope": "69Ga", "quadrupole_coupling_size_MHz": 37.9, "highest_NQR_line_MHz": 19.0}, "Ga2": {"Vzz_1e21_V_per_m2": -8.32, "asymmetry": 0.39, "Vzz_axis": "towards a neighbouring N", "isotope": "69Ga", "quadrupole_coupling_size_MHz": 34.4, "highest_NQR_line_MHz": 17.6}, "Ga3": {"Vzz_1e21_V_per_m2": 3.06, "asymmetry": 0.23, "Vzz_axis": "towards a neighbouring O", "isotope": "69Ga", "quadrupole_coupling_size_MHz": 12.6, "highest_NQR_line_MHz": 6.38}, "Ga4": {"Vzz_1e21_V_per_m2": 3.6, "asymmetry": 0.83, "Vzz_axis": "towards a neighbouring O", "isotope": "69Ga", "quadrupole_coupling_size_MHz": 14.9, "highest_NQR_line_MHz": 8.26}, "Ga5": {"Vzz_1e21_V_per_m2": -7.44, "asymmetry": 0.1, "Vzz_axis": "towards a neighbouring N", "isotope": "69Ga", "quadrupole_coupling_size_MHz": 30.8, "highest_NQR_line_MHz": 15.4}, "Ga6": {"Vzz_1e21_V_per_m2": -9.97, "asymmetry": 0.25, "Vzz_axis": "towards a neighbouring N", "isotope": "69Ga", "quadrupole_coupling_size_MHz": 41.2, "highest_NQR_line_MHz": 20.8}, "Ga7": {"Vzz_1e21_V_per_m2": -13.5, "asymmetry": 0.65, "Vzz_axis": "along b", "isotope": "69Ga", "quadrupole_coupling_size_MHz": 55.8, "highest_NQR_line_MHz": 29.8}, "Ga8": {"Vzz_1e21_V_per_m2": -9.57, "asymmetry": 0.43, "Vzz_axis": "towards a neighbouring N", "isotope": "69Ga", "quadrupole_coupling_size_MHz": 39.6, "highest_NQR_line_MHz": 20.4}, "Ga9": {"Vzz_1e21_V_per_m2": -10.1, "asymmetry": 0.52, "Vzz_axis": "towards a neighbouring N", "isotope": "69Ga", "quadrupole_coupling_size_MHz": 41.6, "highest_NQR_line_MHz": 21.7}, "O1": {"Vzz_1e21_V_per_m2": -9.19, "asymmetry": 0.21, "isotope": "17O", "quadrupole_coupling_size_MHz": 5.69, "highest_NQR_line_MHz": 1.69}, "O2": {"Vzz_1e21_V_per_m2": -9.71, "asymmetry": 0.09, "isotope": "17O", "quadrupole_coupling_size_MHz": 6.01, "highest_NQR_line_MHz": 1.8}, "O3": {"Vzz_1e21_V_per_m2": -9.23, "asymmetry": 0.19, "isotope": "17O", "quadrupole_coupling_size_MHz": 5.71, "highest_NQR_line_MHz": 1.7}, "O4": {"Vzz_1e21_V_per_m2": -9.81, "asymmetry": 0.08, "isotope": "17O", "quadrupole_coupling_size_MHz": 6.07, "highest_NQR_line_MHz": 1.82}, "O5": {"Vzz_1e21_V_per_m2": -9.13, "asymmetry": 0.42, "isotope": "17O", "quadrupole_coupling_size_MHz": 5.65, "highest_NQR_line_MHz": 1.64}, "O6": {"Vzz_1e21_V_per_m2": -10.3, "asymmetry": 0.25, "isotope": "17O", "quadrupole_coupling_size_MHz": 6.36, "highest_NQR_line_MHz": 1.88}, "O7": {"Vzz_1e21_V_per_m2": -9.47, "asymmetry": 0.21, "isotope": "17O", "quadrupole_coupling_size_MHz": 5.86, "highest_NQR_line_MHz": 1.74}, "O8": {"Vzz_1e21_V_per_m2": -9.2, "asymmetry": 0.2, "isotope": "17O", "quadrupole_coupling_size_MHz": 5.7, "highest_NQR_line_MHz": 1.69}, "N1": {"Vzz_1e21_V_per_m2": -4.82, "asymmetry": 0.25, "isotope": "14N", "quadrupole_coupling_size_MHz": 2.38, "highest_NQR_line_MHz": 1.93}, "N2": {"Vzz_1e21_V_per_m2": -5.62, "asymmetry": 0.12, "isotope": "14N", "quadrupole_coupling_size_MHz": 2.78, "highest_NQR_line_MHz": 2.17}, "N3": {"Vzz_1e21_V_per_m2": -4.72, "asymmetry": 0.24, "isotope": "14N", "quadrupole_coupling_size_MHz": 2.33, "highest_NQR_line_MHz": 1.89}, "N4": {"Vzz_1e21_V_per_m2": -5.65, "asymmetry": 0.11, "isotope": "14N", "quadrupole_coupling_size_MHz": 2.79, "highest_NQR_line_MHz": 2.17}}}, "ground_state": {"method": "r²SCAN", "program": "dft", "energy_above_hull_meV_per_atom": 71, "magnetic_order": "none"}, "notes_on_the_results": {"notes": ["By Löwdin's projections, Ga6's p orbital along the axis of Vzz holds 0.46 electrons, and the two across it 0.40 each on average; Ga7's p orbital along the axis of Vzz holds 0.49 electrons, and the two across it 0.41 each on average; Ga9's p orbital along the axis of Vzz holds 0.46 electrons, and the two across it 0.40 each on average. These counts move charge from anions to cations, so they compare only between sites with like neighbours, and to about 0.03 electron. In our tests an imbalance of under 0.2 electron followed the gradient poorly.", "Where the asymmetry is near 1, Vzz's sign and axis say little.", "The remaining notes are on the crystal's structure and ground state.", "Another structure of this formula, one from the Materials Project in space group R-3m, lies 22 meV per atom below the crystal."]}, "run_times": {"this_property": ["r²SCAN single point with electric field gradients (28 atoms, 120 k-points): 38 s on 16 vCPUs (Intel Xeon).", "r²SCAN single point (28 atoms, 120 k-points): 20 s on 16 vCPUs (AMD EPYC).", "Together these used 15 vCPU-minutes."]}}